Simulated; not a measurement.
{"formula": "Pt2AuAl", "space_group": "P4/mmm", "property": "plasma frequency and Fermi velocity", "method": {"name": "r²SCAN", "program": "The DFT code and BoltzTraP2 26.3.1", "known_error": "In our tests on 28 metals, its plasma frequencies missed the measured ones by 13% in the median and were mostly too high, most of all in the magnets Fe and FeSn, at 1.7 and 2.6 times the measured."}, "notes": ["BoltzTraP2 interpolated the bands from 765 irreducible k-points. The sums over the Fermi surface are at 300 K, without spin–orbit coupling. The plasma frequency is Drude's, unscreened. All electrons are taken to have one mean free path λ, which isn't calculated. Correlations that make electrons heavier are left out."], "structure": {"cell": {"a": 2.884, "c": 7.361}, "sites": [["Pt", "2g", 0, 0, 0.2849], ["Au", "1c", 0.5, 0.5, 0], ["Al", "1d", 0.5, 0.5, 0.5]], "relaxed_in": "r²SCAN", "starting_structure": "a calculated one from the Alexandria database"}, "values": {"plasma_frequency_eV": 7.14, "rms_fermi_velocity_1e5_m_per_s": 11.3, "resistivity_times_mean_free_path_1e-16_ohm_m2": 11.1, "lowest_plasma_frequency_eV": 6.64, "highest_plasma_frequency_eV": 8.06, "resistivity_times_mean_free_path_along_best_axis_1e-16_ohm_m2": 8.48, "resistivity_times_mean_free_path_along_worst_axis_1e-16_ohm_m2": 13.2}, "ground_state": {"method": "r²SCAN", "program": "dft", "energy_above_hull_meV_per_atom": 22, "magnetic_order": "none"}, "notes_on_the_results": {"notes": ["The plasma frequency is 6.64 eV in the ab plane and 8.06 along c, with a root mean square of 7.14. On their own k-mesh, these sums have 0.23 states per eV and atom at the Fermi level.", "The resistivity times λ is 13.2 × 10⁻¹⁶ Ω m² in the ab plane and 8.48 along c, with a harmonic mean of 11.1."]}, "run_times": {"this_property": ["r²SCAN single point with band energies, 5 runs (4 atoms, 726 k-points): from 9 s (bands at 126 k-points) to 15 s (bands at 320 k-points) on 4 vCPUs (AMD EPYC), summing to 58 s.", "BoltzTraP2, band interpolation and Boltzmann transport, 3 runs (4 atoms, 6 bands): from 10 s (315 irreducible k-points) to 15 s (765 irreducible k-points) on 4 vCPUs (Intel Xeon), summing to 38 s.", "Together these used 6.4 vCPU-minutes."]}}